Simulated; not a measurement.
{"material": "amorphous Ga₀.₉Er₀.₁O₁.₀₉N₀.₂₇ on GaN", "family": "amorphous insulators on GaN and silicon carbide", "design": {"channel": "GaN", "host": "Ga", "guest": "Er", "share": 0.1, "nitrogen": 0.2}, "what": "one periodic stack of amorphous Ga₀.₉Er₀.₁O₁.₀₉N₀.₂₇ and GaN(0001), with two interfaces", "formula": "Er6Ga171H18N137O69", "method": "Quenched from the melt with the learned potential PET-MAD, and partly relaxed in r²SCAN (our DFT code) with the channel's inner planes held. The barriers use this stack's line-up, HSE06 edges for the channel, and dielectric-dependent PBE0 edges for the vibrating glass. The channel is two mirrored halves, whose backs are capped with hydrogen and face each other across a gap.", "check_against_measurements": {"summary": "Barriers for holes were compared with 18 photoemission values from three groups, mostly of simple oxides on GaN. A change of insulator within one group's values was 0.63 eV off, against 1.03 eV for predicting no change, but among the metal oxides alone it was hardly better than predicting no change. Barriers for electrons failed the same check (1.6 eV off, no better than no change), and oxynitrides, the interface's own dipole and the other properties are unchecked.", "properties": {"barrier for holes": {"bar": "missed, with an error in a change of 0.63 eV, where 0.5 was allowed and predicting no change gives 1.03", "least_change_taken_as_resolved": "0.65 eV"}}, "failed": {"barrier for electrons": "an error in a change of 1.63 eV, against a bar of 0.50 and 1.60 for predicting no change"}}, "known_limit": "Against 12 measured cases on GaN and SiC, ten of this method's conduction edges were within about 0.8 eV, as often high as low. MgO's was about 3 eV too low, and that of an oxide of Al and Ti 1.5 eV too high. So a change in the barrier for electrons between insulators was no better than predicting none. Where our DFT code holds a lanthanide's 4f shell in the core, it uses pslibrary's PAW files with an added f projector. That projector was set by agreement with VASP, so a repeat in VASP isn't wholly independent.", "caveats": ["The learned potential treated Er as Y. DFT has Er with its 4f shell in the core, so the edges leave out any 4f levels.", "By our own rule, a cell is partly crystallised if its cations' strongest Bragg peak is over half a perfect crystal's. Glassy ones have 0.15 to 0.4 of it, and some lie between.", "The hybrid's gaps of these glasses can miss those of real films by about 2 eV either way. Silica's is 9.9 eV against a measured 8.9 (Afanas'ev and Stesmans, 2000), and MgO's barriers on GaN are 2.3 eV for holes and 0.1 for electrons, against a measured 1.2 and 2.8 (Supardan and colleagues, 2019)."], "against_photoemission": "This very pair wasn't compared. In the check's Ga₂O₃ on GaN, the insulator's conduction edge over the channel's valence edge is 0.38 eV below one group's measured value, and the barrier for holes is within 0.1 eV of one group's measured value. Nitrogen moves the valence edge, and this design may miss by another amount.", "quench_ps": 13.8, "partly_crystallised": false, "strongest_bragg_peak_of_the_cations": 0.311, "barriers_ev": {"electrons": 0.284, "holes": 0.45}, "r2scan_gap_at_one_k_point_ev": 1.825, "largest_force_left_ev_angstrom": 0.07, "structure_from_learned_potential": {"lattice_angstrom": [[9.567, 5.524, 0.0], [-9.567, 5.524, 0.0], [0.0, 0.0, 48.505]], "sites_fractional": [["Ga", 0.9967, 0.4991, 0.5769], ["Ga", 0.1658, 0.8327, 0.5768], ["Ga", 0.0053, 0.005, 0.5775], ["Ga", 0.1693, 0.3342, 0.5804], ["Ga", 0.3306, 0.6672, 0.5798], ["Ga", 0.3374, 0.1678, 0.5771], ["Ga", 0.5043, 0.5006, 0.5783], ["Ga", 0.6632, 0.8327, 0.5763], ["Ga", 0.4983, 0.9988, 0.5774], ["Ga", 0.6697, 0.3329, 0.5808], ["Ga", 0.8356, 0.6708, 0.5753], ["Ga", 0.8343, 0.1682, 0.583], ["N", 0.1654, 0.6653, 0.565], ["N", 0.3325, 0.9991, 0.5644], ["N", 0.1717, 0.1714, 0.5649], ["N", 0.3345, 0.5021, 0.566], ["N", 0.4954, 0.8312, 0.5646], ["N", 0.505, 0.3336, 0.5652], ["N", 0.6673, 0.6686, 0.5641], ["N", 0.8341, 0.003, 0.5665], ["N", 0.6691, 0.1662, 0.5668], ["N", 0.8307, 0.4992, 0.5646], ["N", 0.0029, 0.8376, 0.564], ["N", 0.9993, 0.331, 0.5667], ["Ga", 0.1669, 0.6661, 0.5247], ["Ga", 0.3334, 0.0, 0.5245], ["Ga", 0.1677, 0.1679, 0.5249], ["Ga", 0.3332, 0.5001, 0.5256], ["Ga", 0.4984, 0.8324, 0.5246], ["Ga", 0.5012, 0.3334, 0.5251], ["Ga", 0.6659, 0.6663, 0.5243], ["Ga", 0.8336, 0.0013, 0.5255], ["Ga", 0.6682, 0.1672, 0.5259], ["Ga", 0.8322, 0.4988, 0.5246], ["Ga", 0.0007, 0.8342, 0.5242], ["Ga", 0.9998, 0.3318, 0.5258], ["N", 0.0, 0.5, 0.5117], ["N", 0.1667, 0.8333, 0.5117], ["N", 0.0, 0.0, 0.5117], ["N", 0.1667, 0.3333, 0.5117], ["N", 0.3333, 0.6667, 0.5117], ["N", 0.3333, 0.1667, 0.5117], ["N", 0.5, 0.5, 0.5117], ["N", 0.6667, 0.8333, 0.5117], ["N", 0.5, 0.0, 0.5117], ["N", 0.6667, 0.3333, 0.5117], ["N", 0.8333, 0.6667, 0.5117], ["N", 0.8333, 0.1667, 0.5117], ["Ga", 0.0, 0.5, 0.4714], ["Ga", 0.1667, 0.8333, 0.4714], ["Ga", 0.0, 0.0, 0.4714], ["Ga", 0.1667, 0.3333, 0.4714], ["Ga", 0.3333, 0.6667, 0.4714], ["Ga", 0.3333, 0.1667, 0.4714], ["Ga", 0.5, 0.5, 0.4714], ["Ga", 0.6667, 0.8333, 0.4714], ["Ga", 0.5, 0.0, 0.4714], ["Ga", 0.6667, 0.3333, 0.4714], ["Ga", 0.8333, 0.6667, 0.4714], ["Ga", 0.8333, 0.1667, 0.4714], ["N", 0.1667, 0.6667, 0.4582], ["N", 0.3333, 1.0, 0.4582], ["N", 0.1667, 0.1667, 0.4582], ["N", 0.3333, 0.5, 0.4582], ["N", 0.5, 0.8333, 0.4582], ["N", 0.5, 0.3333, 0.4582], ["N", 0.6667, 0.6667, 0.4582], ["N", 0.8333, 1.0, 0.4582], ["N", 0.6667, 0.1667, 0.4582], ["N", 0.8333, 0.5, 0.4582], ["N", 0.0, 0.8333, 0.4582], ["N", 1.0, 0.3333, 0.4582], ["Ga", 0.1667, 0.6667, 0.4178], ["Ga", 0.3333, 1.0, 0.4178], ["Ga", 0.1667, 0.1667, 0.4178], ["Ga", 0.3333, 0.5, 0.4178], ["Ga", 0.5, 0.8333, 0.4178], ["Ga", 0.5, 0.3333, 0.4178], ["Ga", 0.6667, 0.6667, 0.4178], ["Ga", 0.8333, 1.0, 0.4178], ["Ga", 0.6667, 0.1667, 0.4178], ["Ga", 0.8333, 0.5, 0.4178], ["Ga", 0.0, 0.8333, 0.4178], ["Ga", 1.0, 0.3333, 0.4178], ["N", 0.0, 0.5, 0.4046], ["N", 0.1667, 0.8333, 0.4046], ["N", 0.0, 0.0, 0.4046], ["N", 0.1667, 0.3333, 0.4046], ["N", 0.3333, 0.6667, 0.4046], ["N", 0.3333, 0.1667, 0.4046], ["N", 0.5, 0.5, 0.4046], ["N", 0.6667, 0.8333, 0.4046], ["N", 0.5, 0.0, 0.4046], ["N", 0.6667, 0.3333, 0.4046], ["N", 0.8333, 0.6667, 0.4046], ["N", 0.8333, 0.1667, 0.4046], ["Ga", 0.0, 0.5, 0.3643], ["Ga", 0.1667, 0.8333, 0.3643], ["Ga", 0.0, 0.0, 0.3643], ["Ga", 0.1667, 0.3333, 0.3643], ["Ga", 0.3333, 0.6667, 0.3643], ["Ga", 0.3333, 0.1667, 0.3643], ["Ga", 0.5, 0.5, 0.3643], ["Ga", 0.6667, 0.8333, 0.3643], ["Ga", 0.5, 0.0, 0.3643], ["Ga", 0.6667, 0.3333, 0.3643], ["Ga", 0.8333, 0.6667, 0.3643], ["Ga", 0.8333, 0.1667, 0.3643], ["N", 0.1667, 0.6667, 0.3511], ["N", 0.3333, 1.0, 0.3511], ["N", 0.1667, 0.1667, 0.3511], ["N", 0.3333, 0.5, 0.3511], ["N", 0.5, 0.8333, 0.3511], ["N", 0.5, 0.3333, 0.3511], ["N", 0.6667, 0.6667, 0.3511], ["N", 0.8333, 1.0, 0.3511], ["N", 0.6667, 0.1667, 0.3511], ["N", 0.8333, 0.5, 0.3511], ["N", 0.0, 0.8333, 0.3511], ["N", 1.0, 0.3333, 0.3511], ["H", 0.3333, 1.0, 0.33], ["H", 0.1667, 0.1667, 0.33], ["H", 0.3333, 0.5, 0.33], ["H", 0.5, 0.8333, 0.33], ["H", 0.6667, 0.6667, 0.33], ["H", 0.6667, 0.1667, 0.33], ["H", 0.8333, 0.5, 0.33], ["H", 0.0, 0.8333, 0.33], ["H", 1.0, 0.3333, 0.33], ["Ga", 0.0002, 0.4977, 0.0018], ["Ga", 0.1654, 0.8315, 0.0004], ["Ga", 0.9996, 0.9987, 0.9995], ["Ga", 0.1625, 0.3317, 0.0005], ["Ga", 0.3337, 0.6707, 0.9996], ["Ga", 0.3386, 0.163, 0.9982], ["Ga", 0.4987, 0.4969, 0.0004], ["Ga", 0.6663, 0.8288, 0.0012], ["Ga", 0.503, 0.0014, 0.9984], ["Ga", 0.6672, 0.3312, 0.0005], ["Ga", 0.8331, 0.6673, 0.9995], ["Ga", 0.8333, 0.1621, 0.9997], ["N", 0.1661, 0.666, 0.0137], ["N", 0.335, 0.9967, 0.0128], ["N", 0.1705, 0.1669, 0.0118], ["N", 0.331, 0.5008, 0.0123], ["N", 0.5006, 0.8341, 0.0128], ["N", 0.5005, 0.331, 0.0133], ["N", 0.6661, 0.6633, 0.0137], ["N", 0.8328, 0.9966, 0.0136], ["N", 0.668, 0.1644, 0.0129], ["N", 0.8329, 0.5002, 0.0131], ["N", 0.9999, 0.8321, 0.0132], ["N", 0.9961, 0.3287, 0.0138], ["Ga", 0.1669, 0.6668, 0.0538], ["Ga", 0.3338, 0.9998, 0.0531], ["Ga", 0.1676, 0.1667, 0.0528], ["Ga", 0.3332, 0.5005, 0.0532], ["Ga", 0.4999, 0.8338, 0.0532], ["Ga", 0.4997, 0.3325, 0.0534], ["Ga", 0.667, 0.6662, 0.0537], ["Ga", 0.8336, 0.9996, 0.0536], ["Ga", 0.6667, 0.1658, 0.0532], ["Ga", 0.8328, 0.5001, 0.0535], ["Ga", 0.0001, 0.8332, 0.0534], ["Ga", 0.999, 0.3321, 0.0539], ["N", 0.0, 0.5, 0.0667], ["N", 0.1667, 0.8333, 0.0667], ["N", 0.0, 0.0, 0.0667], ["N", 0.1667, 0.3333, 0.0667], ["N", 0.3333, 0.6667, 0.0667], ["N", 0.3333, 0.1667, 0.0667], ["N", 0.5, 0.5, 0.0667], ["N", 0.6667, 0.8333, 0.0667], ["N", 0.5, 0.0, 0.0667], ["N", 0.6667, 0.3333, 0.0667], ["N", 0.8333, 0.6667, 0.0667], ["N", 0.8333, 0.1667, 0.0667], ["Ga", 0.0, 0.5, 0.1071], ["Ga", 0.1667, 0.8333, 0.1071], ["Ga", 0.0, 0.0, 0.1071], ["Ga", 0.1667, 0.3333, 0.1071], ["Ga", 0.3333, 0.6667, 0.1071], ["Ga", 0.3333, 0.1667, 0.1071], ["Ga", 0.5, 0.5, 0.1071], ["Ga", 0.6667, 0.8333, 0.1071], ["Ga", 0.5, 0.0, 0.1071], ["Ga", 0.6667, 0.3333, 0.1071], ["Ga", 0.8333, 0.6667, 0.1071], ["Ga", 0.8333, 0.1667, 0.1071], ["N", 0.1667, 0.6667, 0.1203], ["N", 0.3333, 1.0, 0.1203], ["N", 0.1667, 0.1667, 0.1203], ["N", 0.3333, 0.5, 0.1203], ["N", 0.5, 0.8333, 0.1203], ["N", 0.5, 0.3333, 0.1203], ["N", 0.6667, 0.6667, 0.1203], ["N", 0.8333, 1.0, 0.1203], ["N", 0.6667, 0.1667, 0.1203], ["N", 0.8333, 0.5, 0.1203], ["N", 0.0, 0.8333, 0.1203], ["N", 1.0, 0.3333, 0.1203], ["Ga", 0.1667, 0.6667, 0.1606], ["Ga", 0.3333, 1.0, 0.1606], ["Ga", 0.1667, 0.1667, 0.1606], ["Ga", 0.3333, 0.5, 0.1606], ["Ga", 0.5, 0.8333, 0.1606], ["Ga", 0.5, 0.3333, 0.1606], ["Ga", 0.6667, 0.6667, 0.1606], ["Ga", 0.8333, 1.0, 0.1606], ["Ga", 0.6667, 0.1667, 0.1606], ["Ga", 0.8333, 0.5, 0.1606], ["Ga", 0.0, 0.8333, 0.1606], ["Ga", 1.0, 0.3333, 0.1606], ["N", 0.0, 0.5, 0.1738], ["N", 0.1667, 0.8333, 0.1738], ["N", 0.0, 0.0, 0.1738], ["N", 0.1667, 0.3333, 0.1738], ["N", 0.3333, 0.6667, 0.1738], ["N", 0.3333, 0.1667, 0.1738], ["N", 0.5, 0.5, 0.1738], ["N", 0.6667, 0.8333, 0.1738], ["N", 0.5, 0.0, 0.1738], ["N", 0.6667, 0.3333, 0.1738], ["N", 0.8333, 0.6667, 0.1738], ["N", 0.8333, 0.1667, 0.1738], ["Ga", 0.0, 0.5, 0.2142], ["Ga", 0.1667, 0.8333, 0.2142], ["Ga", 0.0, 0.0, 0.2142], ["Ga", 0.1667, 0.3333, 0.2142], ["Ga", 0.3333, 0.6667, 0.2142], ["Ga", 0.3333, 0.1667, 0.2142], ["Ga", 0.5, 0.5, 0.2142], ["Ga", 0.6667, 0.8333, 0.2142], ["Ga", 0.5, 0.0, 0.2142], ["Ga", 0.6667, 0.3333, 0.2142], ["Ga", 0.8333, 0.6667, 0.2142], ["Ga", 0.8333, 0.1667, 0.2142], ["N", 0.1667, 0.6667, 0.2274], ["N", 0.3333, 1.0, 0.2274], ["N", 0.1667, 0.1667, 0.2274], ["N", 0.3333, 0.5, 0.2274], ["N", 0.5, 0.8333, 0.2274], ["N", 0.5, 0.3333, 0.2274], ["N", 0.6667, 0.6667, 0.2274], ["N", 0.8333, 1.0, 0.2274], ["N", 0.6667, 0.1667, 0.2274], ["N", 0.8333, 0.5, 0.2274], ["N", 0.0, 0.8333, 0.2274], ["N", 1.0, 0.3333, 0.2274], ["H", 0.3333, 1.0, 0.2484], ["H", 0.1667, 0.1667, 0.2484], ["H", 0.3333, 0.5, 0.2484], ["H", 0.5, 0.8333, 0.2484], ["H", 0.6667, 0.6667, 0.2484], ["H", 0.6667, 0.1667, 0.2484], ["H", 0.8333, 0.5, 0.2484], ["H", 0.0, 0.8333, 0.2484], ["H", 1.0, 0.3333, 0.2484], ["Ga", 0.6402, 0.5112, 0.8112], ["Ga", 0.0071, 0.3672, 0.7577], ["O", 0.1119, 0.1583, 0.918], ["O", 0.7154, 0.5584, 0.6593], ["Ga", 0.6332, 0.791, 0.8909], ["Ga", 0.0094, 0.1654, 0.7057], ["O", 0.045, 0.6416, 0.8689], ["O", 0.99, 0.7819, 0.7673], ["O", 0.1098, 0.5916, 0.9154], ["Ga", 0.4873, 0.5839, 0.6964], ["O", 0.2897, 0.4829, 0.9234], ["Ga", 0.8451, 0.332, 0.711], ["O", 0.6312, 0.3833, 0.8659], ["O", 0.53, 0.6729, 0.7603], ["O", 0.8314, 0.3559, 0.7485], ["O", 0.3346, 0.5949, 0.7108], ["Ga", 0.1726, 0.5224, 0.9441], ["Ga", 0.3487, 0.5042, 0.6321], ["Ga", 0.9797, 0.0887, 0.7692], ["O", 0.3833, 0.9691, 0.6666], ["O", 0.0284, 0.0161, 0.6152], ["O", 0.8426, 0.4948, 0.7006], ["O", 0.8266, 0.4919, 0.9117], ["Ga", 0.5435, 0.1891, 0.9397], ["Ga", 0.4385, 0.3012, 0.8562], ["O", 0.1028, 0.4798, 0.6608], ["Ga", 0.5638, 0.0298, 0.8154], ["Ga", 0.0027, 0.8446, 0.9464], ["O", 0.0077, 0.6798, 0.655], ["O", 0.9996, 0.495, 0.9635], ["O", 0.69, 0.1688, 0.8375], ["O", 0.8488, 0.6882, 0.6134], ["O", 0.4759, 0.362, 0.8213], ["Ga", 0.8172, 0.8425, 0.69], ["Ga", 0.0183, 0.3015, 0.642], ["Ga", 0.4466, 0.9994, 0.7541], ["Ga", 0.6552, 0.4676, 0.8996], ["O", 0.3731, 0.1677, 0.9609], ["N", 0.8228, 0.8444, 0.6517], ["Ga", 0.6517, 0.6516, 0.9465], ["Ga", 0.2789, 0.1881, 0.7473], ["Ga", 0.5023, 0.3371, 0.6359], ["Ga", 0.1752, 0.1695, 0.64], ["Ga", 0.6577, 0.4475, 0.6908], ["Ga", 0.4824, 0.8335, 0.6345], ["O", 0.1639, 0.84, 0.9612], ["O", 0.5651, 0.2779, 0.6698], ["O", 0.6198, 0.9313, 0.6603], ["O", 0.6626, 0.5068, 0.7723], ["Er", 0.3554, 0.1243, 0.6867], ["O", 0.4758, 0.9807, 0.6155], ["O", 0.983, 0.5079, 0.6154], ["Ga", 0.9941, 0.1974, 0.9388], ["Ga", 0.532, 0.7234, 0.7972], ["O", 0.8311, 0.1251, 0.9614], ["O", 0.6431, 0.7517, 0.7075], ["O", 0.3091, 0.8824, 0.9073], ["Ga", 0.2332, 0.6906, 0.7919], ["Ga", 0.657, 0.0174, 0.6948], ["O", 0.3414, 0.2876, 0.6599], ["O", 0.3278, 0.1128, 0.8687], ["N", 0.8176, 0.512, 0.8188], ["Ga", 0.5198, 0.4914, 0.751], ["O", 0.8278, 0.0109, 0.7042], ["N", 0.5136, 0.0049, 0.9576], ["O", 0.3636, 0.0908, 0.7337], ["O", 0.8902, 0.3548, 0.8644], ["N", 0.0873, 0.0947, 0.7362], ["Ga", 0.6659, 0.9739, 0.9464], ["Ga", 0.3378, 0.7555, 0.7243], ["O", 0.9961, 0.9909, 0.9619], ["O", 0.1659, 0.8287, 0.6158], ["O", 0.5006, 0.4996, 0.9627], ["O", 0.1541, 0.6732, 0.7063], ["Ga", 0.1503, 0.5022, 0.6979], ["O", 0.1257, 0.7543, 0.811], ["O", 0.3092, 0.6904, 0.9613], ["Ga", 0.6466, 0.8397, 0.7408], ["N", 0.8347, 0.1686, 0.6248], ["O", 0.1391, 0.338, 0.9621], ["N", 0.179, 0.3341, 0.6201], ["O", 0.9289, 0.057, 0.8623], ["O", 0.5196, 0.3235, 0.9198], ["Ga", 0.1397, 0.6401, 0.635], ["N", 0.6807, 0.346, 0.6209], ["Ga", 0.7559, 0.3561, 0.8424], ["O", 0.0377, 0.853, 0.9084], ["O", 0.643, 0.9243, 0.8018], ["Ga", 0.9718, 0.6611, 0.8374], ["Ga", 0.9967, 0.8554, 0.6374], ["Ga", 0.4416, 0.7757, 0.8478], ["Er", 0.0983, 0.0495, 0.8815], ["Ga", 0.4294, 0.0294, 0.8813], ["N", 0.833, 0.6673, 0.9588], ["O", 0.4835, 0.0723, 0.7877], ["O", 0.962, 0.8252, 0.8361], ["O", 0.6931, 0.3302, 0.9623], ["O", 0.4295, 0.7015, 0.8825], ["N", 0.613, 0.6211, 0.9065], ["N", 0.0295, 0.3417, 0.7182], ["O", 0.4804, 0.6239, 0.6599], ["Ga", 0.4025, 0.5333, 0.8938], ["Ga", 0.3176, 0.9864, 0.6329], ["O", 0.3072, 0.8041, 0.7591], ["N", 0.5123, 0.5025, 0.6172], ["N", 0.3663, 0.6833, 0.8146], ["O", 0.6517, 0.8103, 0.9625], ["O", 0.0348, 0.024, 0.799], ["Ga", 0.6567, 0.6684, 0.6378], ["Ga", 0.9614, 0.451, 0.8957], ["Ga", 0.1248, 0.7514, 0.8987], ["O", 0.0485, 0.1861, 0.6677], ["N", 0.5328, 0.9251, 0.7266], ["O", 0.9643, 0.2295, 0.7815], ["O", 0.4402, 0.9424, 0.8486], ["Er", 0.3263, 0.3095, 0.9353], ["Er", 0.878, 0.5455, 0.772], ["Ga", 0.3316, 0.861, 0.9456], ["O", 0.7157, 0.9513, 0.9117], ["O", 0.638, 0.8279, 0.6147], ["Ga", 0.8331, 0.5331, 0.6327], ["O", 0.6489, 0.8726, 0.8571], ["N", 0.9468, 0.8049, 0.706], ["O", 0.9348, 0.2811, 0.9126], ["O", 0.584, 0.1234, 0.9034], ["Er", 0.8191, 0.9154, 0.827], ["O", 0.3497, 0.363, 0.8798], ["O", 0.0836, 0.5405, 0.7738], ["Ga", 0.8442, 0.5004, 0.9496], ["Ga", 0.7855, 0.9833, 0.6382], ["Ga", 0.7039, 0.2261, 0.6474], ["O", 0.3467, 0.3531, 0.7622], ["Ga", 0.0567, 0.8719, 0.801], ["O", 0.1646, 0.0023, 0.6559], ["Er", 0.7851, 0.1298, 0.8787], ["Ga", 0.9945, 0.6787, 0.6939], ["N", 0.7558, 0.2032, 0.6832], ["N", 0.5196, 0.4488, 0.7127], ["Ga", 0.9708, 0.8843, 0.7396], ["N", 0.3191, 0.6659, 0.6211], ["O", 0.8239, 0.912, 0.7566], ["O", 0.3573, 0.1609, 0.6157], ["O", 0.6588, 0.687, 0.8156]]}, "structure_after_r2scan": {"lattice_angstrom": [[9.567, 5.524, 0.0], [-9.567, 5.524, 0.0], [0.0, 0.0, 48.505]], "sites_fractional": [["Ga", 0.997, 0.5007, 0.5773], ["Ga", 0.1666, 0.8342, 0.5771], ["Ga", 0.0059, 0.0058, 0.5779], ["Ga", 0.1698, 0.3355, 0.5808], ["Ga", 0.3309, 0.6689, 0.5801], ["Ga", 0.3379, 0.1691, 0.5774], ["Ga", 0.5045, 0.502, 0.5786], ["Ga", 0.6638, 0.8343, 0.5767], ["Ga", 0.4991, 0.0005, 0.5776], ["Ga", 0.6703, 0.3346, 0.5812], ["Ga", 0.8359, 0.6722, 0.5757], ["Ga", 0.835, 0.1698, 0.5832], ["N", 0.1658, 0.6667, 0.5651], ["N", 0.3332, 0.0006, 0.5645], ["N", 0.1722, 0.1726, 0.5652], ["N", 0.3347, 0.5035, 0.5662], ["N", 0.4962, 0.8328, 0.5648], ["N", 0.5055, 0.3351, 0.5654], ["N", 0.6677, 0.6702, 0.5643], ["N", 0.8349, 0.0043, 0.5667], ["N", 0.6699, 0.168, 0.5669], ["N", 0.8312, 0.5008, 0.5648], ["N", 0.0035, 0.8386, 0.5642], ["N", 0.9999, 0.3328, 0.5669], ["Ga", 0.1671, 0.6665, 0.5249], ["Ga", 0.3334, 0.0003, 0.5246], ["Ga", 0.1679, 0.1682, 0.5251], ["Ga", 0.3331, 0.5004, 0.5258], ["Ga", 0.4986, 0.8327, 0.5248], ["Ga", 0.5015, 0.3338, 0.5253], ["Ga", 0.6662, 0.6667, 0.5245], ["Ga", 0.8338, 0.0017, 0.5257], ["Ga", 0.6682, 0.1676, 0.526], ["Ga", 0.8323, 0.4991, 0.5248], ["Ga", 0.0008, 0.8345, 0.5244], ["Ga", 0.9998, 0.3321, 0.526], ["N", 0.0, 0.5, 0.5117], ["N", 0.1667, 0.8333, 0.5117], ["N", 0.0, 0.0, 0.5117], ["N", 0.1667, 0.3333, 0.5117], ["N", 0.3333, 0.6667, 0.5117], ["N", 0.3333, 0.1667, 0.5117], ["N", 0.5, 0.5, 0.5117], ["N", 0.6667, 0.8333, 0.5117], ["N", 0.5, 0.0, 0.5117], ["N", 0.6667, 0.3333, 0.5117], ["N", 0.8333, 0.6667, 0.5117], ["N", 0.8333, 0.1667, 0.5117], ["Ga", 0.0, 0.5, 0.4714], ["Ga", 0.1667, 0.8333, 0.4714], ["Ga", 0.0, 0.0, 0.4714], ["Ga", 0.1667, 0.3333, 0.4714], ["Ga", 0.3333, 0.6667, 0.4714], ["Ga", 0.3333, 0.1667, 0.4714], ["Ga", 0.5, 0.5, 0.4714], ["Ga", 0.6667, 0.8333, 0.4714], ["Ga", 0.5, 0.0, 0.4714], ["Ga", 0.6667, 0.3333, 0.4714], ["Ga", 0.8333, 0.6667, 0.4714], ["Ga", 0.8333, 0.1667, 0.4714], ["N", 0.1667, 0.6667, 0.4582], ["N", 0.3333, 1.0, 0.4582], ["N", 0.1667, 0.1667, 0.4582], ["N", 0.3333, 0.5, 0.4582], ["N", 0.5, 0.8333, 0.4582], ["N", 0.5, 0.3333, 0.4582], ["N", 0.6667, 0.6667, 0.4582], ["N", 0.8333, 1.0, 0.4582], ["N", 0.6667, 0.1667, 0.4582], ["N", 0.8333, 0.5, 0.4582], ["N", 0.0, 0.8333, 0.4582], ["N", 1.0, 0.3333, 0.4582], ["Ga", 0.1667, 0.6667, 0.4178], ["Ga", 0.3333, 1.0, 0.4178], ["Ga", 0.1667, 0.1667, 0.4178], ["Ga", 0.3333, 0.5, 0.4178], ["Ga", 0.5, 0.8333, 0.4178], ["Ga", 0.5, 0.3333, 0.4178], ["Ga", 0.6667, 0.6667, 0.4178], ["Ga", 0.8333, 1.0, 0.4178], ["Ga", 0.6667, 0.1667, 0.4178], ["Ga", 0.8333, 0.5, 0.4178], ["Ga", 0.0, 0.8333, 0.4178], ["Ga", 1.0, 0.3333, 0.4178], ["N", 0.0, 0.5, 0.4046], ["N", 0.1667, 0.8333, 0.4046], ["N", 0.0, 0.0, 0.4046], ["N", 0.1667, 0.3333, 0.4046], ["N", 0.3333, 0.6667, 0.4046], ["N", 0.3333, 0.1667, 0.4046], ["N", 0.5, 0.5, 0.4046], ["N", 0.6667, 0.8333, 0.4046], ["N", 0.5, 0.0, 0.4046], ["N", 0.6667, 0.3333, 0.4046], ["N", 0.8333, 0.6667, 0.4046], ["N", 0.8333, 0.1667, 0.4046], ["Ga", 0.0, 0.5, 0.3643], ["Ga", 0.1667, 0.8333, 0.3643], ["Ga", 0.0, 0.0, 0.3643], ["Ga", 0.1667, 0.3333, 0.3643], ["Ga", 0.3333, 0.6667, 0.3643], ["Ga", 0.3333, 0.1667, 0.3643], ["Ga", 0.5, 0.5, 0.3643], ["Ga", 0.6667, 0.8333, 0.3643], ["Ga", 0.5, 0.0, 0.3643], ["Ga", 0.6667, 0.3333, 0.3643], ["Ga", 0.8333, 0.6667, 0.3643], ["Ga", 0.8333, 0.1667, 0.3643], ["N", 0.1667, 0.6667, 0.3511], ["N", 0.3333, 1.0, 0.3511], ["N", 0.1667, 0.1667, 0.3511], ["N", 0.3333, 0.5, 0.3511], ["N", 0.5, 0.8333, 0.3511], ["N", 0.5, 0.3333, 0.3511], ["N", 0.6667, 0.6667, 0.3511], ["N", 0.8333, 1.0, 0.3511], ["N", 0.6667, 0.1667, 0.3511], ["N", 0.8333, 0.5, 0.3511], ["N", 0.0, 0.8333, 0.3511], ["N", 1.0, 0.3333, 0.3511], ["H", 0.3333, 1.0, 0.33], ["H", 0.1667, 0.1667, 0.33], ["H", 0.3333, 0.5, 0.33], ["H", 0.5, 0.8333, 0.33], ["H", 0.6667, 0.6667, 0.33], ["H", 0.6667, 0.1667, 0.33], ["H", 0.8333, 0.5, 0.33], ["H", 0.0, 0.8333, 0.33], ["H", 1.0, 0.3333, 0.33], ["Ga", 0.9993, 0.4975, 0.0017], ["Ga", 0.1645, 0.8314, 0.0004], ["Ga", 0.9983, 0.9981, 0.9994], ["Ga", 0.1617, 0.3311, 0.0001], ["Ga", 0.3329, 0.6706, 0.9996], ["Ga", 0.3368, 0.1632, 0.9978], ["Ga", 0.4976, 0.4963, 1.0], ["Ga", 0.6655, 0.8287, 0.001], ["Ga", 0.5017, 0.0012, 0.9984], ["Ga", 0.6663, 0.3306, 0.0005], ["Ga", 0.832, 0.667, 0.9995], ["Ga", 0.8328, 0.1621, 0.9996], ["N", 0.1655, 0.666, 0.0138], ["N", 0.334, 0.9972, 0.0127], ["N", 0.1692, 0.1664, 0.0118], ["N", 0.3302, 0.5006, 0.0121], ["N", 0.5, 0.8339, 0.0128], ["N", 0.4996, 0.3308, 0.0132], ["N", 0.665, 0.6631, 0.0135], ["N", 0.832, 0.9964, 0.0136], ["N", 0.6674, 0.1642, 0.0129], ["N", 0.8322, 0.4999, 0.0132], ["N", 0.999, 0.8318, 0.0133], ["N", 0.9957, 0.3286, 0.0138], ["Ga", 0.1669, 0.6671, 0.0537], ["Ga", 0.3339, 0.0001, 0.053], ["Ga", 0.1676, 0.1666, 0.0527], ["Ga", 0.3329, 0.5004, 0.053], ["Ga", 0.4999, 0.8338, 0.0532], ["Ga", 0.4997, 0.3327, 0.0532], ["Ga", 0.6667, 0.6662, 0.0536], ["Ga", 0.8335, 0.9997, 0.0535], ["Ga", 0.6668, 0.1659, 0.0532], ["Ga", 0.8329, 0.5003, 0.0535], ["Ga", 0.9998, 0.8331, 0.0534], ["Ga", 0.9991, 0.3322, 0.0538], ["N", 0.0, 0.5, 0.0667], ["N", 0.1667, 0.8333, 0.0667], ["N", 0.0, 0.0, 0.0667], ["N", 0.1667, 0.3333, 0.0667], ["N", 0.3333, 0.6667, 0.0667], ["N", 0.3333, 0.1667, 0.0667], ["N", 0.5, 0.5, 0.0667], ["N", 0.6667, 0.8333, 0.0667], ["N", 0.5, 0.0, 0.0667], ["N", 0.6667, 0.3333, 0.0667], ["N", 0.8333, 0.6667, 0.0667], ["N", 0.8333, 0.1667, 0.0667], ["Ga", 0.0, 0.5, 0.1071], ["Ga", 0.1667, 0.8333, 0.1071], ["Ga", 0.0, 0.0, 0.1071], ["Ga", 0.1667, 0.3333, 0.1071], ["Ga", 0.3333, 0.6667, 0.1071], ["Ga", 0.3333, 0.1667, 0.1071], ["Ga", 0.5, 0.5, 0.1071], ["Ga", 0.6667, 0.8333, 0.1071], ["Ga", 0.5, 0.0, 0.1071], ["Ga", 0.6667, 0.3333, 0.1071], ["Ga", 0.8333, 0.6667, 0.1071], ["Ga", 0.8333, 0.1667, 0.1071], ["N", 0.1667, 0.6667, 0.1203], ["N", 0.3333, 1.0, 0.1203], ["N", 0.1667, 0.1667, 0.1203], ["N", 0.3333, 0.5, 0.1203], ["N", 0.5, 0.8333, 0.1203], ["N", 0.5, 0.3333, 0.1203], ["N", 0.6667, 0.6667, 0.1203], ["N", 0.8333, 1.0, 0.1203], ["N", 0.6667, 0.1667, 0.1203], ["N", 0.8333, 0.5, 0.1203], ["N", 0.0, 0.8333, 0.1203], ["N", 1.0, 0.3333, 0.1203], ["Ga", 0.1667, 0.6667, 0.1606], ["Ga", 0.3333, 1.0, 0.1606], ["Ga", 0.1667, 0.1667, 0.1606], ["Ga", 0.3333, 0.5, 0.1606], ["Ga", 0.5, 0.8333, 0.1606], ["Ga", 0.5, 0.3333, 0.1606], ["Ga", 0.6667, 0.6667, 0.1606], ["Ga", 0.8333, 1.0, 0.1606], ["Ga", 0.6667, 0.1667, 0.1606], ["Ga", 0.8333, 0.5, 0.1606], ["Ga", 0.0, 0.8333, 0.1606], ["Ga", 1.0, 0.3333, 0.1606], ["N", 0.0, 0.5, 0.1738], ["N", 0.1667, 0.8333, 0.1738], ["N", 0.0, 0.0, 0.1738], ["N", 0.1667, 0.3333, 0.1738], ["N", 0.3333, 0.6667, 0.1738], ["N", 0.3333, 0.1667, 0.1738], ["N", 0.5, 0.5, 0.1738], ["N", 0.6667, 0.8333, 0.1738], ["N", 0.5, 0.0, 0.1738], ["N", 0.6667, 0.3333, 0.1738], ["N", 0.8333, 0.6667, 0.1738], ["N", 0.8333, 0.1667, 0.1738], ["Ga", 0.0, 0.5, 0.2142], ["Ga", 0.1667, 0.8333, 0.2142], ["Ga", 0.0, 0.0, 0.2142], ["Ga", 0.1667, 0.3333, 0.2142], ["Ga", 0.3333, 0.6667, 0.2142], ["Ga", 0.3333, 0.1667, 0.2142], ["Ga", 0.5, 0.5, 0.2142], ["Ga", 0.6667, 0.8333, 0.2142], ["Ga", 0.5, 0.0, 0.2142], ["Ga", 0.6667, 0.3333, 0.2142], ["Ga", 0.8333, 0.6667, 0.2142], ["Ga", 0.8333, 0.1667, 0.2142], ["N", 0.1667, 0.6667, 0.2274], ["N", 0.3333, 1.0, 0.2274], ["N", 0.1667, 0.1667, 0.2274], ["N", 0.3333, 0.5, 0.2274], ["N", 0.5, 0.8333, 0.2274], ["N", 0.5, 0.3333, 0.2274], ["N", 0.6667, 0.6667, 0.2274], ["N", 0.8333, 1.0, 0.2274], ["N", 0.6667, 0.1667, 0.2274], ["N", 0.8333, 0.5, 0.2274], ["N", 0.0, 0.8333, 0.2274], ["N", 1.0, 0.3333, 0.2274], ["H", 0.3333, 1.0, 0.2484], ["H", 0.1667, 0.1667, 0.2484], ["H", 0.3333, 0.5, 0.2484], ["H", 0.5, 0.8333, 0.2484], ["H", 0.6667, 0.6667, 0.2484], ["H", 0.6667, 0.1667, 0.2484], ["H", 0.8333, 0.5, 0.2484], ["H", 0.0, 0.8333, 0.2484], ["H", 1.0, 0.3333, 0.2484], ["Ga", 0.6401, 0.5154, 0.812], ["Ga", 0.0059, 0.3742, 0.7583], ["O", 0.1129, 0.1579, 0.9178], ["O", 0.7123, 0.5582, 0.6594], ["Ga", 0.6338, 0.7959, 0.8909], ["Ga", 0.0101, 0.1701, 0.7065], ["O", 0.0421, 0.6416, 0.8692], ["O", 0.9859, 0.7835, 0.7684], ["O", 0.1079, 0.5899, 0.9154], ["Ga", 0.4878, 0.5886, 0.6971], ["O", 0.2896, 0.484, 0.9237], ["Ga", 0.8455, 0.3369, 0.7114], ["O", 0.6285, 0.3815, 0.8662], ["O", 0.5299, 0.6767, 0.7609], ["O", 0.833, 0.3684, 0.7488], ["O", 0.3346, 0.5998, 0.711], ["Ga", 0.172, 0.5227, 0.9442], ["Ga", 0.3491, 0.5072, 0.6326], ["Ga", 0.9751, 0.0918, 0.7696], ["O", 0.3833, 0.9713, 0.6669], ["O", 0.0295, 0.0178, 0.6155], ["O", 0.8427, 0.4971, 0.6997], ["O", 0.8248, 0.4907, 0.9119], ["Ga", 0.5414, 0.1899, 0.9395], ["Ga", 0.4351, 0.3025, 0.8568], ["O", 0.1038, 0.483, 0.6611], ["Ga", 0.5657, 0.033, 0.8152], ["Ga", 0.0, 0.8425, 0.9465], ["O", 0.0074, 0.6838, 0.6554], ["O", 0.9983, 0.4955, 0.9636], ["O", 0.6888, 0.169, 0.8382], ["O", 0.8477, 0.69, 0.6137], ["O", 0.4739, 0.3673, 0.8221], ["Ga", 0.8172, 0.847, 0.6908], ["Ga", 0.0196, 0.3037, 0.6425], ["Ga", 0.447, 0.0046, 0.7539], ["Ga", 0.6539, 0.4689, 0.8996], ["O", 0.369, 0.1703, 0.9605], ["N", 0.8229, 0.8467, 0.6524], ["Ga", 0.6508, 0.6524, 0.9463], ["Ga", 0.279, 0.1939, 0.7468], ["Ga", 0.5041, 0.3406, 0.6364], ["Ga", 0.1761, 0.1728, 0.6408], ["Ga", 0.6562, 0.449, 0.6912], ["Ga", 0.4823, 0.8364, 0.6348], ["O", 0.162, 0.8399, 0.9614], ["O", 0.5636, 0.2787, 0.6706], ["O", 0.62, 0.9359, 0.6606], ["O", 0.6638, 0.5127, 0.7732], ["Er", 0.3579, 0.126, 0.6868], ["O", 0.4767, 0.9836, 0.6157], ["O", 0.9839, 0.513, 0.6155], ["Ga", 0.9928, 0.1954, 0.9384], ["Ga", 0.5345, 0.7293, 0.7978], ["O", 0.8297, 0.1256, 0.9615], ["O", 0.6422, 0.7572, 0.7079], ["O", 0.3061, 0.8822, 0.9075], ["Ga", 0.2326, 0.6977, 0.7923], ["Ga", 0.6579, 0.0215, 0.6952], ["O", 0.3427, 0.2886, 0.6604], ["O", 0.3207, 0.1142, 0.8698], ["N", 0.8165, 0.514, 0.8193], ["Ga", 0.521, 0.4956, 0.7516], ["O", 0.8291, 0.0159, 0.7044], ["N", 0.5115, 0.0055, 0.9578], ["O", 0.3644, 0.0965, 0.7331], ["O", 0.8885, 0.353, 0.8647], ["N", 0.0864, 0.098, 0.737], ["Ga", 0.6641, 0.9757, 0.9465], ["Ga", 0.3376, 0.7604, 0.7245], ["O", 0.992, 0.988, 0.9619], ["O", 0.1677, 0.8314, 0.616], ["O", 0.4994, 0.4993, 0.9623], ["O", 0.153, 0.6766, 0.7067], ["Ga", 0.1498, 0.5061, 0.6983], ["O", 0.1257, 0.7615, 0.8119], ["O", 0.3078, 0.6912, 0.9614], ["Ga", 0.645, 0.8433, 0.7413], ["N", 0.8361, 0.1708, 0.6251], ["O", 0.1376, 0.3362, 0.9619], ["N", 0.1798, 0.3361, 0.6205], ["O", 0.9244, 0.0545, 0.8636], ["O", 0.5195, 0.3259, 0.9201], ["Ga", 0.1399, 0.6426, 0.6354], ["N", 0.6817, 0.3488, 0.6214], ["Ga", 0.7553, 0.3571, 0.8428], ["O", 0.0351, 0.8526, 0.9085], ["O", 0.6484, 0.9299, 0.8021], ["Ga", 0.9703, 0.664, 0.8378], ["Ga", 0.9967, 0.8588, 0.6383], ["Ga", 0.441, 0.782, 0.8482], ["Er", 0.092, 0.0439, 0.8821], ["Ga", 0.4254, 0.0316, 0.8815], ["N", 0.8312, 0.6663, 0.959], ["O", 0.4894, 0.079, 0.7873], ["O", 0.9588, 0.8281, 0.8374], ["O", 0.6915, 0.3297, 0.9624], ["O", 0.4307, 0.7059, 0.8828], ["N", 0.6143, 0.6252, 0.9064], ["N", 0.0289, 0.3464, 0.7189], ["O", 0.4811, 0.6262, 0.6604], ["Ga", 0.4046, 0.5387, 0.8945], ["Ga", 0.318, 0.9891, 0.6331], ["O", 0.3065, 0.8099, 0.7592], ["N", 0.5121, 0.5051, 0.6175], ["N", 0.3682, 0.6924, 0.8147], ["O", 0.6501, 0.811, 0.9624], ["O", 0.0248, 0.024, 0.7998], ["Ga", 0.657, 0.6706, 0.6385], ["Ga", 0.9589, 0.4482, 0.896], ["Ga", 0.1221, 0.7498, 0.8989], ["O", 0.0507, 0.1906, 0.6683], ["N", 0.5326, 0.9295, 0.7268], ["O", 0.9563, 0.2315, 0.7812], ["O", 0.4363, 0.9468, 0.8488], ["Er", 0.3259, 0.3108, 0.934], ["Er", 0.8766, 0.5505, 0.7732], ["Ga", 0.3302, 0.8619, 0.9456], ["O", 0.7153, 0.9557, 0.9118], ["O", 0.6386, 0.8319, 0.6149], ["Ga", 0.8337, 0.5366, 0.6333], ["O", 0.6483, 0.8804, 0.8573], ["N", 0.9453, 0.8075, 0.7068], ["O", 0.9308, 0.2764, 0.9123], ["O", 0.5806, 0.1232, 0.9035], ["Er", 0.8179, 0.9175, 0.8281], ["O", 0.3544, 0.3674, 0.8816], ["O", 0.0815, 0.5464, 0.7751], ["Ga", 0.842, 0.4995, 0.9496], ["Ga", 0.7847, 0.9848, 0.6386], ["Ga", 0.7057, 0.2276, 0.6475], ["O", 0.348, 0.3568, 0.7626], ["Ga", 0.0511, 0.8745, 0.8021], ["O", 0.1666, 0.0056, 0.6564], ["Er", 0.7822, 0.1296, 0.8786], ["Ga", 0.9934, 0.6819, 0.6944], ["N", 0.7577, 0.2074, 0.6835], ["N", 0.5216, 0.4547, 0.7134], ["Ga", 0.9697, 0.8873, 0.7404], ["N", 0.3194, 0.6683, 0.6214], ["O", 0.8224, 0.9154, 0.7567], ["O", 0.3595, 0.1636, 0.6158], ["O", 0.6594, 0.6919, 0.8169]]}, "definitions": "The barrier for holes is the channel's valence edge less the insulator's, and that for electrons is the insulator's conduction edge less the channel's. By our own rule, the glass's valence edge passes over one filled level for every 20 anions, which in oxides usually puts it 0.2 to 0.7 eV under the highest, and with nitrogen can put it further. Its conduction edge passes over up to as many empty levels that are spread over fewer than ten atoms.", "run_times": ["r²SCAN and HSE06 on the channel's crystal in our DFT code (4 atoms): 11 s on 16 vCPUs (Intel Xeon).", "melt, quench and vibrations of the glass with PET-MAD, 6 runs (123 atoms): 2,639 to 4,099 s each on 4 vCPUs (AMD EPYC).", "r²SCAN relaxation of the glass in our DFT code, 6 runs (123 atoms): 236 to 923 s each on 16 vCPUs (Intel Xeon).", "levels of the glass in our DFT code, once with HSE06 and twice with dielectric-dependent PBE0, 6 runs (123 atoms): 401 to 797 s each on 16 vCPUs (AMD EPYC, Intel Xeon).", "melt and quench of the insulator on the channel with PET-MAD, 10 runs (311 atoms): 807 to 2,038 s each on 16 vCPUs (AMD EPYC, Intel Xeon).", "r²SCAN relaxation of the stack in our DFT code, 10 runs (401 atoms): 485 to 1,051 s each on 16 vCPUs (AMD EPYC, Intel Xeon)."]}